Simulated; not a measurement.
{"step": "RhCl(CO)2* + AlI2* → Rh(CO)2* + AlClI2*", "face": "RhAl(110)", "about": "Part of a network of reactions for the thermal atomic layer deposition of RhAl on itself. The slab was cut from the crystal at rev-vdW-DF2's lattice (a = 2.990 Å), and is 6.4 Å thick, with its lowest 50% of atoms held and Al and Rh outermost. In rev-vdW-DF2 it had the lowest surface energy of 8 endings of 5 low-index faces that aren't polar, each in its smallest cell, at chemical potentials midway between those of the film's equilibria with its two neighbouring solids. In rev-vdW-DF2's tests of this slab with Cl, CO and an adatom, a finer k-mesh than the energies' moved an energy of adsorption by up to 0.04 eV (2.3%), a wider cell (where the site was the same) by 0.009 eV (0.5%), and more held layers by 0.06 eV (3.7%), where the percentages are of those energies' mean size.", "method": "Plane-wave PAW DFT in our DFT code. rev-vdW-DF2 made the structures and vibrations, from starts that learned potentials proposed, and r²SCAN+rVV10, optB88-vdW and RPBE are single points on those structures. optB88-vdW is close kin to rev-vdW-DF2, so their agreement shows little, and RPBE has no dispersion, so it binds large fragments too weakly. A star marks what is adsorbed. Each fragment is alone in its cell on a clean face, where a film that grows is crowded and rough. Energies are electronic, with no zero-point energy unless they say so. The slab is Al32Rh32, with its lowest 32 atoms held, in a cell of 1.01 nm² by 25 Å, with a dipole correction. Its k-mesh is 2×2 shifted for structures and 3×3 for energies, which are extrapolated from a Gaussian smearing of 0.2 eV. Each energy had a search for lower electronic states. rev-vdW-DF2's also tested for a magnet, and the other methods have spin only where it found one. Wavenumbers are with the slab held still, so by the reduced mass the stretch of a bond to one of its atoms is too low, by up to about half where that atom is much the lighter. Reactants and products are each at their lowest found, and apart, from runs that aren't among those timed here. For a metal complex that any cycle doses, a whole silane, H2, O2, O3 and N2O, that is only among the forms in which it lands from the gas. Atoms count as bonded within 1.22 times the sum of their covalent radii plus 0.1 Å, and hollows of different stacking aren't told apart.", "search": "The learned potential PET-MAD began 36 scans and 80 guesses with the bonds half made, and refined the lowest, which it also tried at 24 other places. Another learned potential climbed from 32 copies of the lowest tops. DFT tried 2 of the lowest paths, and a lower one may exist. Moves between sites and conformers are taken to be faster than the step. One calculator jumped between all these structures, which is the likely cause of any warning on its trajectory's energy.", "known_errors": ["Against 15 barriers of small molecules on Ru, Rh, Ir and NiAl, derived from measurements (three are those of functionals that match molecular beams, one of them RPBE), the mean absolute error was 0.41 eV (46% of the mean size) in rev-vdW-DF2, 0.50 (55%) in r²SCAN+rVV10, 0.35 (39%) in optB88-vdW and 0.16 (18%) in RPBE. On average rev-vdW-DF2 put the 7 from the gas 0.56 eV (77%) too low, the 5 splittings on the surface 0.29 eV (31%) too low and the 3 recombinations 0.28 eV (22%) too high. In rev-vdW-DF2, 29 differences between them of over 0.2 eV (0.87 on average) were 58% off, and 86% had the right sign. So rev-vdW-DF2 missed our pass mark (0.2 eV and 25%, with differences under 50% off and 85% right in sign). RPBE met it. Trends between faces are barely tested. No measured case had a halogen, a precursor or a large ligand, or was on Mo or a silicide.", "In all 26 whole reactions that were checked against tabulated enthalpies (of metal halides, carbonyls and RuO₄), all four methods put the way from the gaseous precursor to the film too far uphill, by a mean 1.6 to 1.9 eV a molecule (47% to 57% of the mean size). Their spread doesn't show this error, and how it's shared among the steps is unknown.", "A random 162 steps were searched again on PET-MAD alone, about three times as hard and from another seed. In rev-vdW-DF2 its top was over 0.1 eV lower (about 14% of a typical barrier) in 24, and that much higher in 11. Only 10 of the lower ones were converged saddles that lead to the products, and those were at most 0.5 eV lower.", "As a test of the program alone, VASP made r²SCAN+rVV10 single points on the same structures for 1099 steps of smaller fragments without spin. Its barriers differed from our DFT code's by a mean 0.004 eV (0.6% of their mean size), and by at most 0.03."], "outcome": "The top is a saddle that was converged on DFT's forces, with a negative curvature along its mode. DFT relaxations from its two sides gave the structures before and after it. Those could stop at 0.05 eV/Å, so either may be a shelf and no true minimum.", "top_above_the_reactants_eV": {"rev-vdW-DF2": 0.34, "r²SCAN+rVV10": 0.41, "optB88-vdW": 0.24, "RPBE": 0.42, "range": "0.18 eV, 51% of their mean size (0.17 eV without RPBE)"}, "reaction_energy_eV": {"rev-vdW-DF2": -0.78, "r²SCAN+rVV10": -0.73, "optB88-vdW": -0.81, "RPBE": -0.73, "range": "0.08 eV, 10% of their mean size (0.08 eV without RPBE)", "signs": "agree"}, "rates": {"about": "By transition-state theory, at kT/h over the highest in free energy of the top and the two sides, with no tunnelling, diffusion or count of equivalent paths. Where two fragments meet, a constant is per site, and is to be multiplied by both coverages. The adsorbate's atoms vibrate harmonically on a rigid slab, with imaginary modes and those under 50 cm⁻¹ raised to that, which understates the entropy of what is loosely bound.", "°C": [200, 300, 400], "forward": {"rev-vdW-DF2_zero_point_change_to_the_top_eV": -0.01, "rev-vdW-DF2_prefactor_over_the_top_at_300_°C_per_s": "1.2e+13", "log10_rate_constant_per_s": {"rev-vdW-DF2": [9.6, 10.2, 10.7], "r²SCAN+rVV10": [8.8, 9.6, 10.2], "optB88-vdW": [10.7, 11.1, 11.5], "RPBE": [8.7, 9.5, 10.1], "range": [2.0, 1.6, 1.4], "range_without_RPBE": [1.9, 1.5, 1.3]}}, "backward": {"rev-vdW-DF2_zero_point_change_to_the_top_eV": 0.0, "rev-vdW-DF2_prefactor_over_the_top_at_300_°C_per_s": "5.0e+12", "log10_rate_constant_per_s": {"rev-vdW-DF2": [0.8, 2.9, 4.4], "r²SCAN+rVV10": [0.6, 2.7, 4.2], "optB88-vdW": [1.6, 3.5, 4.9], "RPBE": [0.5, 2.6, 4.1], "range": [1.1, 0.9, 0.8], "range_without_RPBE": [1.0, 0.8, 0.7]}}}, "in_rev-vdW-DF2": {"apart": {"RhCl(CO)2*": "Rh to 1 Al and 2 Rh; C to 1 Rh (×2); Cl to 1 Al and 1 Rh", "AlI2*": "Al to 2 Al and 1 Rh; I to 1 Rh", "AlClI2*": "Al to 1 Al and 1 Rh; I to 1 Rh (×2)", "Rh(CO)2*": "Rh to 2 Al and 2 Rh; C to 1 Rh (×2)"}, "along_the_path": {"before": {"eV_against_the_top_on_the_structures_mesh": -0.02, "parting_Rh1–Cl6_Å": 2.5, "forming_Cl6–Al7_Å": 3.96, "bonded": "Rh to 2 Al and 2 Rh; C to 1 Rh; Cl to 1 Rh; Al to 1 Rh; I to 1 Rh"}, "top": {"eV_against_the_top_on_the_structures_mesh": 0.0, "parting_Rh1–Cl6_Å": 2.73, "forming_Cl6–Al7_Å": 3.62, "bonded": "Rh to 2 Al and 2 Rh; C to 1 Rh; Cl to 1 Rh; Al to 1 Rh; I to 1 Rh"}, "after": {"eV_against_the_top_on_the_structures_mesh": -0.6, "parting_Rh1–Cl6_Å": 4.39, "forming_Cl6–Al7_Å": 2.29, "bonded": "Rh to 2 Al and 2 Rh; C to 1 Rh; Cl to 1 Al; Al to 1 Al and 1 Rh; I to 1 Al and 1 Rh"}}, "at_the_top": {"bonds_to_the_slab_Å": {"Rh1–Al(s)": [2.43, 2.56], "Rh1–Rh(s)": [2.81, 2.95], "C4–Rh(s)": [2.07], "Cl6–Rh(s)": [2.46], "Al7–Rh(s)": [2.34], "I9–Rh(s)": [2.83]}, "own_bonds_Å": {"Rh1–C2": 1.93, "C2–O3": 1.15, "Rh1–C4": 1.98, "C4–O5": 1.18, "Rh1–Cl6": 2.73, "Al7–I8": 2.49, "Al7–I9": 2.67}, "bader_charge_e": -0.61, "bader_charges_e": {"Rh1": -0.34, "C2": 0.98, "O3": -1.1, "C4": 0.82, "O5": -1.1, "Cl6": -0.52, "Al7": 1.78, "I8": -0.68, "I9": -0.46}, "work_function_eV": {"clean": 5.05, "with_it": 5.43}, "d_band_centre_of_the_bonded_atoms_when_clean_eV": -1.61, "largest_move_of_a_slab_atom_Å": 0.16, "wavenumbers_cm-1": "77i 12 22 29 35 44 52 70 83 86 89 111 112 117 146 215 215 248 321 334 374 396 420 425 482 1803 2010", "structure_Å": "Rh1 0.00 0.00 1.87; C2 -0.95 -0.72 3.39; O3 -1.56 -1.10 4.29; C4 1.67 -1.04 2.04; O5 2.33 -1.44 2.93; Cl6 -1.77 2.04 2.19; Al7 -5.07 3.54 2.16; I8 -5.85 2.35 4.20; I9 -3.53 5.64 2.72; Al(s) -0.96 -1.24 0.02; Al(s) 0.91 1.36 -0.10; Rh(s) -1.71 1.30 -0.15; Rh(s) 1.73 -1.13 -0.03; Rh(s) -5.20 3.67 -0.18; Rh(s) -3.47 6.10 -0.08"}}, "doubts": ["Some of these results are doubtful; see the notes after them."], "notes_on_the_results": {"doubts": ["AlI2* has a pose 0.26 eV lower in rev-vdW-DF2 that counts as broken, though its Al–I distance is only 3.53 Å, so its energy depends on where a bond is taken to end.", "AlClI2* has a pose 0.53 eV lower in rev-vdW-DF2 that counts as broken, though its Al–I distance is only 3.42 Å, so its energy depends on where a bond is taken to end."]}, "run_times": ["a search for a fragment's poses with the learned potential PET-MAD (70 atoms): 886 s on 16 vCPUs (AMD EPYC).", "a search for a step's saddles with the learned potential PET-MAD (73 atoms): 2,294 s on 16 vCPUs (AMD EPYC).", "rev-vdW-DF2 search for a saddle and its ends in our DFT code, with the learned potential PET-MAD choosing the steps, 2 runs (73 atoms): 219 to 300 s each on 16 vCPUs (AMD EPYC).", "rev-vdW-DF2 relaxation of a slab in our DFT code (64 atoms): 21 s on 16 vCPUs (AMD EPYC).", "rev-vdW-DF2 single point on a slab in our DFT code, with a search for lower electronic states, 3 runs (64 to 73 atoms): 12 to 215 s each on 16 vCPUs (AMD EPYC).", "r²SCAN+rVV10 single point on a slab in our DFT code, with a search for lower electronic states, 2 runs (64 to 73 atoms): 72 to 99 s each on 16 vCPUs (AMD EPYC).", "optB88-vdW single point on a slab in our DFT code, with a search for lower electronic states, 2 runs (64 to 73 atoms): 21 to 88 s each on 16 vCPUs (AMD EPYC, Intel Xeon).", "RPBE single point on a slab in our DFT code, with a search for lower electronic states, 2 runs (64 to 73 atoms): 18 to 40 s each on 16 vCPUs (AMD EPYC).", "searches for saddles and their ends with a learned potential, and not DFT (73 atoms): 68 s on one shared H100.", "rev-vdW-DF2 force constants of an adsorbate by finite differences in our DFT code, 2 runs (73 atoms): 242 to 1,512 s each on 16 vCPUs (AMD EPYC, Intel Xeon)."]}